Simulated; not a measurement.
{"formula": "K2YbMgBi2", "space_group": "P-4m2", "property": "relaxed structure and formation energy", "method": {"name": "r²SCAN+rVV10", "program": "dft", "known_error": "On compounds with a large volume per atom in our tests, it missed measured formation enthalpies by 0.06 eV per atom and volumes by 1.7% on average. Its competing phases and elements may have used any of our builds. Put on one zero, their energies agreed within 0.13 meV per atom in nine of ten, but about one magnetic run in fifty ended in another state."}, "notes": ["A learned potential took the relaxation's first steps, and DFT finished it. No distortion of lower symmetry was looked for, except any that an order of spins or orbitals brings, so the crystal may be unstable against one.", "The values with spin–orbit coupling rest on a further run, with no atom moved. All the others leave it out. In our tests on four compounds of Pb, formation energies lay 0.12 eV per atom below measured enthalpies on average without the coupling, and 0.03 below with it.", "The hull is built from a list of measured and predicted phases of these elements, in the same method. Most of those were relaxed by a learned potential and then loosely by DFT, which in a few left the potential's cell as it was.", "Without spin–orbit coupling, which lowers free atoms of Tl, Pb, Bi and Po, the cohesive energy is too high.", "The formation energy is relative to bcc K, fcc Yb, hcp Mg and rhombohedral Bi.", "Our list of phases has no other structure of this formula, so none was compared.", "r²SCAN binds trivalent Yb too weakly, by about 0.6 eV for each Yb atom beyond its usual error, and divalent YbCl₂ by 0.4, in our tests against measurement.", "Its two gaps alone don't show whether spin–orbit coupling has inverted the bands.", "With spin–orbit coupling a gap in r²SCAN+rVV10 is usually too narrow, unless the bands are inverted, so it needn't be nearer the real one than the gap without."], "caution": "Some of these results are doubtful; see the notes after them.", "structure": {"cell": {"a": 5.054, "c": 8.433}, "sites": [["K", "2g", 0, 0.5, 0.3568], ["Yb", "1a", 0, 0, 0], ["Mg", "1b", 0.5, 0.5, 0], ["Bi", "2g", 0, 0.5, 0.789]], "relaxed_in": "r²SCAN+rVV10", "before_relaxation": {"source": "a calculated one from the Open Quantum Materials Database", "space_group": "P-4m2", "cell": {"a": 5.131, "c": 8.551}, "sites": [["K", "2g", 0, 0.5, 0.353], ["Yb", "1a", 0, 0, 0], ["Mg", "1b", 0.5, 0.5, 0], ["Bi", "2g", 0, 0.5, 0.7892]]}}, "values": {"formation_energy_eV_per_atom": -0.719, "energy_above_hull_meV_per_atom": 0, "cohesive_energy_eV_per_atom": 2.55, "band_gap_eV": 0.15, "gap_is_direct": false, "least_direct_gap_eV": 0.19, "density_g_per_cm3": 5.35, "volume_Å3_per_atom": 35.91, "magnetic_order": "none", "formation_energy_with_spin_orbit_eV_per_atom": -0.695, "band_gap_with_spin_orbit_eV": 0.05, "least_direct_gap_with_spin_orbit_eV": 0.07, "dimensions_of_bonding": 3, "is_polar": false, "nearest_neighbours_Å": {"Mg–Bi": 3.09, "Yb–Bi": 3.09, "K–Bi": 3.64}, "neighbours": {"K": "5 Bi (1 at 3.64 and 4 at 3.78 Å), 2 Yb at 3.93 Å, 2 Mg at 3.93 Å and 4 K at 4.31 Å", "Yb": "4 Bi at 3.09 Å, 4 Mg at 3.57 Å and 4 K at 3.93 Å", "Mg": "4 Bi at 3.09 Å, 4 Yb at 3.57 Å and 4 K at 3.93 Å", "Bi": "2 Yb at 3.09 Å, 2 Mg at 3.09 Å and 5 K (1 at 3.64 and 4 at 3.78 Å)"}, "lowest_mixture_of_other_formulas": [{"formula": "KMgBi", "space_group": "P4/nmm", "share_of_atoms": 0.438, "formation_energy_eV_per_atom": -0.622, "structure_is_from": "the Materials Project"}, {"formula": "Yb4Bi3", "space_group": "I-43d", "share_of_atoms": 0.292, "formation_energy_eV_per_atom": -1.065, "structure_is_from": "the Materials Project"}, {"formula": "K3Bi", "space_group": "P6_3/mmc", "share_of_atoms": 0.25, "formation_energy_eV_per_atom": -0.507, "structure_is_from": "the Materials Project"}, {"formula": "Mg", "share_of_atoms": 0.021}], "energy_above_that_mixture_meV_per_atom": -10}, "notes_on_the_results": {"notes": ["With a gap as narrow as this crystal's, r²SCAN+rVV10 can put the wrong valley lowest, as it does in Ge.", "No moments survive from a start with parallel spins.", "The band gap is indirect, from a point near k = (0.18, 0.18, 0) to Γ. The least direct gap lies at Γ. r²SCAN puts ytterbium's filled 4f states too high, so the real gap may be much wider than r²SCAN's. Here k is in the reciprocal axes of the conventional cell."]}, "run_times": {"relaxation_and_ground_state": ["The learned potential PET-MAD, first guess at the structure, which DFT may not use (6 atoms): 10 s on 4 vCPUs (Intel Xeon).", "r²SCAN+rVV10 single point, 4 runs (6 atoms): from 7 s (75 k-points, light settings) to 16 s (256 k-points) on 4 vCPUs, summing to 48 s.", "r²SCAN+rVV10 relaxation, 2 runs (6 atoms): 12 s (192 k-points, 2 steps) and 20 s (96 k-points, 6 steps) on 4 vCPUs (AMD EPYC).", "r²SCAN+rVV10 single point (6 atoms, 75 k-points, spin-polarised, light settings): 16 s on 4 vCPUs (AMD EPYC).", "r²SCAN+rVV10 single point with band energies, 2 runs (6 atoms, 100 k-points): 10 s (bands at 14 k-points) and 18 s (bands at 65 k-points) on 4 vCPUs (AMD EPYC).", "r²SCAN+rVV10+SOC single point with band energies, 2 runs (6 atoms, 75 k-points): 8 s (bands at 11 k-points) and 10 s (with a search for the band edges over many further k-points) on 16 vCPUs (AMD EPYC).", "Together these used 14 vCPU-minutes."]}}